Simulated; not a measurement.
{"formula": "CaMg2OsH8", "space_group": "P-3m1", "property": "Bader charges", "method": {"name": "r²SCAN, with Bader's analysis of the density", "program": "our DFT code", "known_error": "In our tests on over 100 crystals, our DFT code's and VASP's mean charges of an element differed by 0.01 e in the median, and by about 0.3 e at most, in perchlorates, where our DFT code's match a calculation with all the electrons."}, "notes": ["Sites are numbered by element in the order of the structure's list, and are given only where an element's atoms differ by 0.05 e or more.", "A Bader charge is not an oxidation state: in a salt it's usually smaller, and in an alloy it also counts how the atoms share the space.", "Our own script averages the atoms' charges, and gives any maximum of the density on a bond between two like atoms of a non-metal or metalloid to those atoms.", "The values leave out spin–orbit coupling.", "The remaining notes are on the crystal's structure and ground state.", "The gap in r²SCAN is typically 20 to 30% too narrow, by our tests."], "values": {"mean_charges_e": {"Ca": 1.56, "Mg": 1.68, "Os": -0.43, "H": -0.56}, "charges_of_unlike_sites_e": {"H1": -0.79, "H2": -0.49}, "mean_basin_volumes_Å3": {"Ca": 14.0, "Mg": 5.6, "Os": 19.5, "H": 8.9}}, "structure": {"cell": {"a": 4.605, "c": 6.298}, "sites": [["Ca", "1a", 0, 0, 0], ["Mg", "2d", "1/3", "2/3", 0.3631], ["Os", "1b", 0, 0, 0.5], ["H", "2d", "1/3", "2/3", 0.0635], ["H", "6i", 0.1683, 0.8317, 0.6632]], "relaxed_in": "r²SCAN", "starting_structure": "a calculated one, made by putting other elements into a structure from the Materials Project or the Crystallography Open Database and relaxing it with the learned potential PET-OMat"}, "ground_state": {"method": "r²SCAN", "program": "our DFT code", "energy_above_hull_meV_per_atom": 14, "magnetic_order": "none"}, "run_times": {"this_property": ["Our DFT code, r²SCAN single point with Bader charges (12 atoms, 384 k-points): 18 s on 4 vCPUs (Intel Xeon)."]}}